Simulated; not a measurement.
{"material": "amorphous HfAl₂O₅", "defect": "Sn in place of Al", "method": "These results are calculated by density functional theory, in the hybrid HSE06 unless a key names another functional. The film is modelled by 6 periodic cells, with no surface, which were chosen from 8 for a low energy and a wide gap. First the learned potential PET-MAD-S 1.6 quenched them from the melt at about 70 K/ps, with springs to keep hot anions from pairing. r²SCAN then aged each by keeping whichever of over 100 local disturbances lowered it, and r²SCAN+rVV10 relaxed it to zero stress. Plain r²SCAN then relaxed its atoms once more. Each site is a random Al atom of a cell. The film only relaxes about the defect, and isn't melted or annealed with it, so an impurity that was there during growth may be bonded otherwise. Our plane-wave PAW DFT code relaxed each charge at fixed volume and spin, first in r²SCAN (500 eV) from distorted starts and from the neighbouring charges' structures, and then in HSE06 (450 eV) from the best of those, at the k-point (¼, ¼, ¼), with Γ too for the band edges. Spin–orbit coupling and zero-point motion are left out. Charged cells have Kumagai and Oba's correction, and vertical levels that of Gake et al., both in our own code, with the film's dielectric constants from perturbation theory in r²SCAN, at Γ in one to three of its cells.", "known_error": "In our tests, mostly on vacancies, H and main-group guests in oxides and nitrides, a site's thermodynamic level in HSE06 moved by 0.05 eV in VASP at the same structures (root mean square), by 0.2 in a cell four times as large, and by 0.2 with 60% more starts, which moved a mean of six sites by 0.1. Most hardly moved, and a few by 1 eV or more. Those starts moved HSE06's vertical levels by 0.4 eV, and formation energies in both HSE06 and r²SCAN by 0.2, apart from two sites in Si₃N₄. Where we compared them, HSE06's gaps of such cells lay from about 1.5 eV under measured ones (SiO₂ and AlN) to about 1 over (Nb₂O₅), so whether a level near an edge is in a real film's gap isn't settled.", "check_against_measurements": "In HSE06, eleven vertical levels in amorphous oxides were 0.9 eV from measured absorption, photoemission and detrapping energies (root mean square), which misses our bar of 0.6, though an absorption also has the attraction that these leave out. The error in a change was 1.2 eV, against 2.1 for predicting none. HSE06's thermodynamic levels in two silicate glasses failed against redox potentials in melts: under 80% of pairs were in order, and changes were worse than predicting none. A melt compensates each charge and these cells don't, and the errors follow the defect's charge, by about 1 eV for each unit.", "definitions": "A level is the Fermi level at which two relaxed charges are equal in energy, whatever barrier lies between them. A vertical level keeps the atoms of its first charge, and has no attraction between electron and hole. Each method's edges are its own highest filled and lowest empty levels of the same cell with nothing added. They can be tail states, and they and the film's own traps can lie on the miscoordinated atoms that a fast quench leaves. U is the level at which a charge gains an electron less that at which it loses one. It is given only at sites where every carrier is on or beside the defect, and the spin on the Sn changes in both steps with no bond between anions made or broken, so its mean needn't be the difference of the mean levels. A carrier counts as spread if under about half of it lies in a sphere of 15 atoms' volume. So small a cell can't hold a shallow, hydrogen-like state. A state with no unpaired electron is spin-restricted. Each method has its own state of each charge, which is the lowest that it found, except that one with a spread carrier has to be 0.7 eV lower to count, and one with a carrier trapped elsewhere 0.5 eV. Charges that weren't tried can be lower, as the film itself can trap further carriers. A bond is any contact within 0.45 Å of the covalent radii's sum that no third atom bridges at over 80°. Formation energies have the Fermi level at the method's own valence edge, and exchange atoms with grey Sn and fcc Al. They leave out what the glass itself gained, where undoing the defect shows a gain. If the Sn held all the change, its formal valence would be the charge plus 3. An atom's spin or share is that in its Voronoi cell.", "charges_tried": ["+1", "0", "−1"], "site": "4 of 6", "place_angstrom": [8.46, 6.09, 8.1], "bonds_of_the_Al_that_was_there_in_r2scan": "O at 1.80, O at 1.83, O at 1.85, O at 1.91, O at 1.93 Å", "the_host_cells_atoms_by_number_of_bonds_in_r2scan": {"Al": {"4": 11, "5": 14, "6": 3}, "Hf": {"5": 1, "6": 5, "7": 7, "8": 1}, "O": {"3": 56, "4": 14}}, "structure_before_relaxing_made_from_the_r2scan_host": {"lattice_angstrom": [[10.934, -0.14, -0.253], [-0.141, 10.723, 0.307], [-0.256, 0.307, 10.741]], "positions_angstrom": {"Al1": [0.9, 2.64, 5.91], "Al2": [6.84, 1.38, 4.79], "Al3": [3.0, 7.56, 7.32], "Al4": [10.13, 5.94, 3.9], "Al5": [3.9, 10.09, 0.85], "Al6": [1.89, 6.0, 2.63], "Al7": [7.35, 5.9, 5.12], "Al8": [3.39, 3.3, 1.44], "Al9": [8.33, 7.01, 1.86], "Al10": [2.04, 9.38, 3.43], "Al11": [5.08, 3.22, 9.23], "Al12": [4.95, 5.26, 10.71], "Al13": [5.94, 6.22, 2.27], "Al14": [8.97, 0.22, 1.01], "Al15": [9.82, 8.04, 5.86], "Al16": [10.55, 1.04, 7.69], "Al17": [1.89, 9.73, 9.58], "Al18": [10.2, 8.96, 8.16], "Al19": [4.28, 7.53, 0.59], "Al20": [4.8, 0.83, 2.6], "Al21": [3.01, 4.69, 5.43], "Al22": [5.06, 3.91, 3.64], "Al23": [5.84, 6.25, 7.98], "Al24": [6.7, 0.94, -0.03], "Al25": [0.56, 5.75, 6.93], "Al26": [4.24, 2.04, 6.36], "Al27": [8.37, 3.32, 3.87], "Hf28": [4.0, 7.22, 4.4], "Hf29": [5.2, 9.39, 6.72], "Hf30": [0.33, 3.38, 2.32], "Hf31": [2.12, 2.41, 9.11], "Hf32": [7.44, 0.82, 7.65], "Hf33": [1.56, 6.05, 10.22], "Hf34": [10.25, 0.5, 3.95], "Hf35": [8.27, 3.82, 0.59], "Hf36": [10.69, 8.16, 0.79], "Hf37": [6.69, 8.68, 10.14], "Hf38": [0.94, 0.61, 0.81], "Hf39": [10.09, 3.58, 8.93], "Hf40": [7.44, 9.19, 4.22], "Hf41": [1.86, 10.45, 6.56], "O42": [3.47, 10.21, 2.67], "O43": [1.66, 6.58, 8.1], "O44": [9.22, 10.41, 8.23], "O45": [0.13, 1.85, 9.86], "O46": [1.21, 11.11, 8.51], "O47": [4.93, 4.64, 1.82], "O48": [6.63, 3.05, 3.89], "O49": [6.11, 0.31, 3.58], "O50": [8.25, 7.4, 5.01], "O51": [1.39, 4.44, 6.02], "O52": [7.1, 5.65, 6.84], "O53": [1.16, 10.37, 4.58], "O54": [1.91, 2.19, 1.54], "O55": [6.97, 10.4, 6.09], "O56": [7.01, 7.81, 2.64], "O57": [2.44, 1.8, 5.98], "O58": [3.19, 5.27, 3.77], "O59": [5.22, 0.73, 0.87], "O60": [6.11, 3.84, 10.69], "O61": [9.22, 3.45, 2.39], "O62": [10.06, 10.07, 0.39], "O63": [6.19, 1.78, 9.06], "O64": [8.75, 7.68, 0.3], "O65": [9.27, 7.61, 7.56], "O66": [0.29, 8.8, 9.83], "O67": [1.02, 6.71, 1.07], "O68": [3.43, 6.35, 10.47], "O69": [-0.01, 1.0, 6.14], "O70": [8.74, 4.92, 4.53], "O71": [2.76, 9.15, 8.17], "O72": [6.19, 1.91, 6.39], "O73": [0.29, 9.06, 6.97], "O74": [4.41, 7.23, 2.35], "O75": [7.53, 10.19, 0.2], "O76": [0.53, 2.8, 7.7], "O77": [6.3, 9.81, 8.47], "O78": [2.5, 0.6, 10.35], "O79": [4.18, 0.24, 6.24], "O80": [8.42, 4.79, 9.39], "O81": [3.49, 6.19, 6.14], "O82": [5.21, 9.02, 0.2], "O83": [3.61, 3.36, 10.44], "O84": [7.11, 7.07, 8.9], "O85": [5.04, 4.98, 8.83], "O86": [10.49, 1.15, 1.88], "O87": [10.36, 3.62, 0.23], "O88": [-0.1, 6.77, 5.61], "O89": [3.15, 8.67, 5.77], "O90": [0.32, 2.59, 4.22], "O91": [8.98, 2.14, 7.96], "O92": [8.61, 1.71, 4.59], "O93": [10.08, 5.15, 7.61], "O94": [7.62, 5.42, 1.79], "O95": [0.99, 9.52, 2.05], "O96": [8.11, 1.76, 0.65], "O97": [5.64, 8.34, 5.02], "O98": [4.2, 2.47, 2.83], "O99": [4.32, 3.54, 5.32], "O100": [2.15, 4.62, 1.44], "O101": [9.31, 9.54, 5.07], "O102": [4.77, 7.62, 7.74], "O103": [9.88, 7.18, 2.62], "O104": [5.92, 6.62, 0.36], "O105": [5.86, 5.68, 4.08], "O106": [2.15, 7.62, 3.52], "O107": [1.23, 4.25, 9.55], "O108": [3.85, 2.57, 8.04], "O109": [8.52, 10.3, 2.91], "O110": [0.46, 5.19, 3.32], "O111": [2.63, 8.92, 11.02], "Sn112": [8.46, 6.09, 8.1]}}, "gap_in_hse06_ev": 5.54, "gap_in_r2scan_ev": 4.41, "levels": [{"charges": "+1/0", "above_valence_edge_in_hse06_ev": 3.94, "below_conduction_edge_in_hse06_ev": 1.6, "above_valence_edge_in_r2scan_ev": 3.03}, {"charges": "0/−1", "above_valence_edge_in_hse06_ev": 2.69, "below_conduction_edge_in_hse06_ev": 2.85, "above_valence_edge_in_r2scan_ev": 1.89}, {"charges": "+1/−1", "above_valence_edge_in_hse06_ev": 3.31, "below_conduction_edge_in_hse06_ev": 2.23, "above_valence_edge_in_r2scan_ev": 2.46}], "vertical_levels": [{"from_charge": "+1", "to_charge": "0", "above_valence_edge_in_hse06_ev": 5.38, "below_conduction_edge_in_hse06_ev": 0.16}, {"from_charge": "0", "to_charge": "+1", "above_valence_edge_in_hse06_ev": 2.0, "below_conduction_edge_in_hse06_ev": 3.54}, {"from_charge": "0", "to_charge": "−1", "above_valence_edge_in_hse06_ev": 4.88, "below_conduction_edge_in_hse06_ev": 0.65}, {"from_charge": "−1", "to_charge": "0", "above_valence_edge_in_hse06_ev": 1.07, "below_conduction_edge_in_hse06_ev": 4.47}], "u_by_charge_in_hse06_ev": {"0": -1.25}, "states_in_hse06": [{"charge": "+1", "unpaired_electrons": 0, "lowest_of_the_charges_tried_at_fermi_levels": "below 3.31 eV", "formation_energy_in_r2scan_ev": 2.66, "correction_included_in_hse06_ev": 0.31, "bonds_of_the_added_Sn": "O at 1.95, O at 1.97, O at 1.97, O at 2.04, O at 2.06 Å", "unpaired_electrons_tried_in_either_method": [0], "starts": {"HSE06": 1, "r²SCAN": 8}, "largest_force_ev_per_angstrom": 0.021, "relaxed_positions_of_atoms_that_moved_over_0.15_angstrom": {"Al21": [3.15, 4.69, 5.53], "Al23": [5.45, 6.2, 7.7], "O52": [6.88, 5.6, 6.68], "O58": [3.14, 5.36, 3.9], "O81": [3.92, 6.09, 6.32], "O84": [6.84, 7.05, 8.77], "O102": [4.68, 7.77, 7.89]}}, {"charge": "0", "unpaired_electrons": 1, "carriers": "on or beside the defect", "formation_energy_in_r2scan_ev": 5.69, "bonds_of_the_added_Sn": "O at 1.99, O at 2.00, O at 2.04, O at 2.09, O at 2.27 Å", "atoms_with_most_spin": [{"atom": "Sn112", "spin": 0.4}, {"atom": "O80", "spin": 0.11, "from_the_added_atom_angstrom": 2.0, "bonds": "Sn at 2.04, Hf at 2.08, Hf at 2.10 Å"}], "unpaired_electrons_tried_in_either_method": [1], "starts": {"HSE06": 1, "r²SCAN": 12}, "largest_force_ev_per_angstrom": 0.019, "relaxed_positions_of_atoms_that_moved_over_0.15_angstrom": {"O65": [9.22, 7.82, 7.42], "O80": [8.28, 4.42, 9.34], "O84": [6.98, 7.11, 8.97], "O93": [10.16, 5.01, 7.54], "Sn112": [8.66, 6.18, 8.4]}}, {"charge": "−1", "unpaired_electrons": 0, "carriers": "on or beside the defect", "lowest_of_the_charges_tried_at_fermi_levels": "above 3.31 eV", "formation_energy_in_r2scan_ev": 7.57, "correction_included_in_hse06_ev": -0.01, "bonds_of_the_added_Sn": "O at 2.05, O at 2.06, O at 2.10, O at 2.21, Hf at 3.46 Å", "other_minima": [{"uncorrected_energy_over_this_in_hse06_ev": 0.22, "unpaired_electrons": 0}], "unpaired_electrons_tried_in_either_method": [0, 2], "starts": {"HSE06": 2, "r²SCAN": 30}, "largest_force_ev_per_angstrom": 0.046, "relaxed_positions_of_atoms_that_moved_over_0.15_angstrom": {"Al18": [10.31, 9.09, 8.07], "O52": [6.76, 5.58, 6.66], "O64": [8.63, 7.81, 0.4], "O65": [9.3, 7.78, 7.51], "O66": [0.31, 8.98, 9.81], "O80": [8.31, 4.52, 9.4], "O93": [10.22, 5.1, 7.68], "Sn112": [9.12, 6.43, 9.05]}}]}